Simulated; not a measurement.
{"formula": "AgMgInF6", "space_group": "P4_2nm", "property": "point defect", "of": {"defect": "Mg on Ag's site"}, "method": {"name": "r²SCAN supercell at one k-point, searched from several starting structures in PBEsol, corrected for its size, and set against HSE06's band edges", "program": "VASP 6.6.1, with our DFT code for the band edges and the permittivity, and pydefect 0.10.1 for the correction"}, "notes": ["Charges from +1 to −1 were calculated, in a supercell of 72 atoms whose images lie 10.1 Å apart. There, at one mean-value k-point, away from Γ, VASP relaxed ten defect structures with PBEsol, and then, with r²SCAN, the best at each charge that the defect held. A relaxation stops, often at its first step in the second functional, once it is predicted to gain under 4 meV more in the first or 8 meV in the second, and that gain is counted. One that runs out of steps may have up to 50 meV left. The size correction (after Kumagai and Oba) uses a static permittivity of 5.4 to 6.4 by axis.", "Only the nearest neighbours are listed, so longer bonds may be left out.", "The remaining notes are on the crystal's structure and ground state.", "r²SCAN puts Cu's and Ag's filled d levels too high, so such a compound's gap is typically 1 to 2 eV too narrow, and can close."], "caution": "Some of these results are doubtful; see the notes after them.", "values": {"stable_charges": null, "transition_levels": null, "formation_energy_with_fermi_level_at_valence_band_top_eV": null, "formation_energy_with_fermi_level_in_mid_gap_eV": null}, "structure": {"cell": {"a": 5.036, "c": 9.84}, "sites": [["Ag", "2a", 0, 0, 0], ["Mg", "2a", 0, 0, 0.3309], ["In", "2a", 0, 0, 0.6697], ["F", "4c", 0.1721, 0.1721, 0.4954], ["F", "4c", 0.2102, 0.2102, 0.1954], ["F", "4c", 0.2222, 0.2222, 0.8083]], "relaxed_in": "r²SCAN", "starting_structure": "a calculated one from the Alexandria database"}, "ground_state": {"method": "r²SCAN", "program": "our DFT code", "energy_above_hull_meV_per_atom": 39, "magnetic_order": "none"}, "notes_on_the_results": {"notes": ["The band edges are HSE06's, by our DFT code, 3.6 eV apart. Aligned by the mean electrostatic potential, HSE06's valence-band top lies 1.09 eV below r²SCAN's, and its conduction-band bottom 0.49 eV above r²SCAN's, whose gap is 2.03 eV with the supercell's settings. Unless it is said below, a deep level stays put while those edges move, so its depth changes by that edge's shift.", "The defect's levels aren't settled, since at a charge of −1 the whole cell rearranged. Started from the same rearrangement, the perfect supercell gains nothing that matters in PBEsol, so the rearrangement is the defect's own, and reaches too far for this cell.", "The study goes on without counting those runs of the defect, so none of the numbers below is settled. That leaves no calculated state at a charge of −1, though one there may be stable. It may lie far lower, so any formation energy below may be far too high, and any charge beyond those that were calculated is a guess. As the Fermi level rises through the gap, the defect's charge goes from +1 to 0. (+1/0) lies 2.71 eV above the valence-band top and 0.90 eV below the conduction-band bottom: its electron traps itself on a single In (one with 6 F neighbours). That comes from the closed shell's own orbital, counted from the band edge, which avoids the self-interaction that spreads such a carrier. This level moves with that edge, so HSE06's shift is no part of its depth. In our tests an electron that spreads this far over its neighbours came out up to 1 eV deeper than in HSE06, where that charge often wasn't stable.", "At a charge of +1, it has 6 F at 2.04 to 2.10 Å, where Ag had 6 F at 2.34 to 2.46 Å. At a charge of 0 the defect has the trapped electron. 53% of its orbital is on one In, with 26% in all on four F nearby. The In's 6 bonds to F, of 2.06 to 2.17 Å, lengthen by between 0.13 and 0.25 Å.", "Formation energy, not settled: 1.07 eV with the Fermi level in mid-gap (−0.74 eV at the valence-band top and 1.97 eV at the conduction-band bottom), under the conditions of growth that favour the defect most, with chemical potentials, counted from the elements at 0 K, of −6.88 eV for Mg and −0.12 eV for Ag, in equilibrium with solid InF₃ from the Materials Project, solid MgF₂ from the Materials Project, solid Ag₂InF₅ from Alexandria and solid Ag₂F from the Materials Project. Under the conditions that favour it least, it costs 0.75 eV more. Where the energy is below zero, the defect would form until it had moved the Fermi level. These energies put the crystal 39 meV per atom above its competing phases of other formulas, so it is taken as level with them, which narrows the chemical potentials' range or fixes them.", "At a charge of 0 the defect can capture a hole from the valence-band top, which frees 2.71 eV. Its luminescence isn't settled, since its levels aren't, so these numbers are only for information. The atoms then move, by 3.4 amu^½ Å in mass-weighted distance, and give 1.54 eV to phonons, so the emission peaks at 1.16 eV. Of that relaxation, 0.40 eV is the correction for the cell's size, mostly for the ions' polarisation beyond it. The motion and its forces are only those within the cell. By the forces that set off that motion, the phonons' mean energy is 47 meV, and so the Huang–Rhys factor is 33. That makes the band 0.64 eV wide at half its height in the cold, and 0.75 eV at 300 K. The two states' parabolas cross 0.22 eV up, which is the classical barrier to capture without light. Any error in HSE06's gap passes into these energies.", "At a charge of −1 at least one starting structure didn't settle, or rearranged the whole cell, and is left out. At a charge of −1 the extra electrons spread widely from each of the search's usual starting structures that settled in PBEsol, whose conduction band lies too low. So four distorted starting structures were relaxed again at a k-point where that band lies 0.74 eV higher. The lowest structure that kept those electrons localised is the best at that charge back at the usual k-point, but its distortion reaches too far for this cell. A DX centre isn't ruled out.", "These further numbers aren't settled. A state at a charge of −1 isn't counted, since the whole cell rearranged. If it is counted, then by r²SCAN's own states, at +1 and −1, without the trapped one, (+1/−1) lies 0.43 eV below the conduction-band bottom."], "on_the_method": {"known_error": "This sort of defect wasn't checked systematically, but donors' levels deeper than 0.1 eV were 0.4 eV from measured ones on average, and anion vacancies' 0.6 eV; formation energies were 0.5 eV off for Schottky and Frenkel pairs, nearly all in halides, and a like calculation of neutral oxygen vacancies was 0.8 eV off."}}, "run_times": {"this_property": ["Our DFT code, r²SCAN single point (18 atoms, 75 k-points): 11 s on 4 vCPUs (AMD EPYC).", "Our DFT code, HSE06 single point with band energies (18 atoms, 75 k-points, bands at 1 k-point): 77 s on 16 vCPUs (AMD EPYC).", "Our DFT code, r²SCAN single point with band energies (18 atoms, 64 k-points, bands at 4 k-points): 13 s on 4 vCPUs (AMD EPYC).", "Our DFT code, r²SCAN DFPT Γ-point phonons, permittivity and Born charges with their ground state (18 atoms, 64 k-points, further k-points of its own for the field's response): 54 s on 16 vCPUs (AMD EPYC).", "pydefect, finite-size charge corrections, 17 runs: 2 to 3 s each on 4 vCPUs (AMD EPYC), summing to 40 s.", "Its runs, timed or not, include those on the perfect crystal, and any on an element, but not those behind its hull of competing phases."]}}